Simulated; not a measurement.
{"formula": "GeP", "space_group": "P-3m1", "property": "plasma frequency and Fermi velocity", "method": {"name": "r²SCAN+rVV10", "program": "The DFT code and BoltzTraP2 26.3.1", "known_error": "In our tests on 28 metals, its plasma frequencies missed the measured ones by 13% in the median and were mostly too high, most of all in the magnets Fe and FeSn, at 1.7 and 2.6 times the measured."}, "notes": ["BoltzTraP2 interpolated the bands from 806 irreducible k-points. The sums over the Fermi surface are at 300 K, without spin–orbit coupling. The plasma frequency is Drude's, unscreened. All electrons are taken to have one mean free path λ, which isn't calculated. Correlations that make electrons heavier are left out."], "caution": "The crystal's structure or ground state is in some doubt; see the notes after the results.", "values": {"plasma_frequency_eV": 2.88, "rms_fermi_velocity_1e5_m_per_s": 5.88, "resistivity_times_mean_free_path_1e-16_ohm_m2": 37.2, "lowest_plasma_frequency_eV": 2.83, "highest_plasma_frequency_eV": 2.97, "resistivity_times_mean_free_path_along_best_axis_1e-16_ohm_m2": 36.6, "resistivity_times_mean_free_path_along_worst_axis_1e-16_ohm_m2": 37.4}, "structure": {"cell": {"a": 3.762, "c": 6.39}, "sites": [["Ge", "2d", "1/3", "2/3", 0.1558], ["P", "2c", 0, 0, 0.3291]], "relaxed_in": "r²SCAN+rVV10", "starting_structure": "a calculated one from the Alexandria database"}, "ground_state": {"method": "r²SCAN+rVV10", "program": "dft", "energy_above_hull_meV_per_atom": 78, "magnetic_order": "none"}, "notes_on_the_results": {"notes": ["The plasma frequency is 2.83 eV in the ab plane and 2.97 along c, with a root mean square of 2.88. On their own k-mesh, these sums have 0.18 states per eV and atom at the Fermi level.", "The resistivity times λ is 37.4 × 10⁻¹⁶ Ω m² in the ab plane and 36.6 along c, with a harmonic mean of 37.2.", "The remaining notes are on the crystal's structure and ground state.", "The crystal lies 78 meV per atom above another structure of this formula, a measured one (COD 1562070) in space group C2/m."]}, "run_times": {"this_property": ["r²SCAN+rVV10 single point with band energies, 4 runs (4 atoms, 648 k-points): from 9 s (bands at 119 k-points) to 31 s (bands at 320 k-points) on 4 vCPUs (Intel Xeon), summing to 75 s.", "r²SCAN+rVV10 single point with band energies (4 atoms, 648 k-points, bands at 806 k-points): 8 s on 16 vCPUs (Intel Xeon).", "BoltzTraP2, band interpolation and Boltzmann transport, 3 runs (4 atoms, 2 bands): from 5 s (119 irreducible k-points) to 6 s (316 irreducible k-points) on 4 vCPUs, summing to 16 s.", "Together these used 8.2 vCPU-minutes."]}}